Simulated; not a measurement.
{"formula": "Na3CeCl7", "space_group": "Cm", "property": "band gap", "method": {"name": "HSE06, without phonons or spin–orbit coupling, but for the values that name the coupling", "program": "dft", "known_error": "In our three tests on gaps that end in an empty f level, HSE06 without spin–orbit coupling lay 0 to 1.1 eV above the measured optical gap."}, "notes": ["The change that spin–orbit coupling makes to the gap is from HSE06 made self-consistent with it.", "Coordinates of k are in the reciprocal axes of the conventional cell."], "caution": "The crystal's structure or ground state is in some doubt; see the notes after the results.", "structure": {"cell": {"a": 8.553, "b": 10.443, "c": 6.922, "beta": 114.92}, "sites": [["Na", "2a", 0, 0, 0], ["Na", "4b", 0.0642, 0.2552, 0.5951], ["Ce", "2a", 0.4937, 0, 0.0536], ["Cl", "2a", 0.1559, 0, 0.7277], ["Cl", "2a", 0.3289, 0, 0.2995], ["Cl", "2a", 0.6528, 0, 0.7992], ["Cl", "4b", 0.2267, 0.3419, 0.3404], ["Cl", "4b", 0.4177, 0.2434, 0.8913]], "relaxed_in": "r²SCAN+rVV10", "starting_structure": "a calculated one from the Alexandria database"}, "values": {"band_gap_eV": 2.19, "gap_type": "indirect, but nearly direct", "valence_top_at": "zone-boundary point k = (0, 0, 0.5)", "conduction_bottom_at": "zone-boundary point k = (1, 0, −0.5)", "least_direct_gap_eV": 2.21, "least_direct_gap_at": "zone-boundary point k = (0, 0, 0.5)", "band_gap_with_spin_orbit_eV": 2.04, "gap_type_with_spin_orbit": "direct", "conduction_bottom_with_spin_orbit_at": "zone-boundary point k = (0, 0, 0.5)", "least_direct_gap_with_spin_orbit_eV": 2.04}, "ground_state": {"method": "r²SCAN+rVV10", "program": "dft", "energy_above_hull_meV_per_atom": 40, "band_gap_eV": 1.02, "magnetic_order": "none"}, "notes_on_the_results": {"notes": ["The remaining notes are on the crystal's structure and ground state.", "The crystal's relaxation moved far from the starting structure."]}, "run_times": {"this_property": ["HSE06 single point with band energies, 2 runs (11 atoms): 47 s (16 k-points, bands at 2 k-points) and 2.8 min (60 k-points, bands at 4 k-points) on 16 vCPUs (Intel Xeon).", "r²SCAN+SOC single point with band energies (11 atoms, 3×3×3 k-mesh, with a search for the band edges over many further k-points): 13 s on 16 vCPUs (Intel Xeon).", "HSE06+SOC single point with band energies (11 atoms, 16 k-points, bands at 1 k-point): 5.0 min on 16 vCPUs (Intel Xeon).", "r²SCAN single point, 2 runs (11 atoms): 21 s (36 k-points) and 30 s (144 k-points) on 4 vCPUs (Intel Xeon).", "r²SCAN single point with band energies, 2 runs (11 atoms, 36 k-points): 29 s (bands at 64 k-points) and 32 s (bands at 10 k-points) on 4 vCPUs (Intel Xeon).", "Together these used 2.5 vCPU-hours."]}}